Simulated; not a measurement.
{"formula": "C15H12N2O3", "space_group": "P2_1", "property": "effective masses", "method": {"name": "r²SCAN+rVV10 without spin–orbit coupling or phonons, as the bare bands' conductivity masses, averaged over each edge's carriers at 300 K", "program": "The DFT code and BoltzTraP2 26.3.1"}, "notes": ["A carrier's mass is the harmonic mean over directions.", "The distance to the next band is the least at one k-point, among the states within 0.1 eV of the edge.", "A density-of-states mass gives the effective density of states at 300 K, and can lie under the conductivity mass where a band isn't parabolic.", "Values are capped at 50 mₑ. A heavier mass is only rough, and the interpolation's noise can make it far too light.", "Coordinates of k are in the reciprocal axes of the conventional cell.", "The remaining notes are on the crystal's structure and ground state.", "In a crystal of molecules, the gap in r²SCAN+rVV10 was typically 35 to 45% narrower than by G₀W₀ in our tests."], "structure": {"cell": {"a": 8.292, "b": 9.385, "c": 9.153, "beta": 116.83}, "sites": [["C", "2a", 0.0091, 0, 0.363], ["C", "2a", 0.0513, 0.5602, 0.803], ["C", "2a", 0.1018, 0.7535, 0.2886], ["C", "2a", 0.1507, 0.448, 0.6211], ["C", "2a", 0.1483, 0.882, 0.3931], ["C", "2a", 0.2234, 0.9508, 0.8108], ["C", "2a", 0.2178, 0.3606, 0.2291], ["C", "2a", 0.2509, 0.9432, 0.972], ["C", "2a", 0.283, 0.0637, 0.5898], ["C", "2a", 0.3015, 0.9241, 0.5199], ["C", "2a", 0.3113, 0.0546, 0.764], ["C", "2a", 0.367, 0.0389, 0.0879], ["C", "2a", 0.428, 0.1498, 0.8805], ["C", "2a", 0.4557, 0.1419, 0.0417], ["C", "2a", 0.4731, 0.8441, 0.5912], ["H", "2a", 0.0133, 0.6841, 0.3167], ["H", "2a", 0.0273, 0.7815, 0.159], ["H", "2a", 0.124, 0.446, 0.166], ["H", "2a", 0.1331, 0.8754, 0.721], ["H", "2a", 0.1839, 0.8609, 1.0075], ["H", "2a", 0.1864, 0.3106, 0.3205], ["H", "2a", 0.2226, 0.6937, 0.3092], ["H", "2a", 0.2174, 0.2806, 0.1425], ["H", "2a", 0.3709, 0.1449, 0.5786], ["H", "2a", 0.3902, 0.0333, 0.2141], ["H", "2a", 0.4527, 0.7164, 0.8685], ["H", "2a", 0.4975, 0.2298, 0.8445], ["O", "2a", 0.0961, 0.1065, 0.481], ["O", "2a", 0.3925, 0.4274, 0.3078], ["O", "2a", 0.4898, 0.7197, 0.5645], ["N", "2a", 0.0902, 0.6077, 0.9307], ["N", "2a", 0.2718, 0.41, 0.6016]], "relaxed_in": "r²SCAN+rVV10", "starting_structure": "a measured one from the Crystallography Open Database"}, "values": {"electron_mass_mₑ": 7.7, "electron_masses_by_direction_mₑ": {"along b": 5.1, "at 6° from a": 6.6, "at 6° from the normal to the ab plane": 23}, "electron_density_of_states_mass_mₑ": 6.3, "effective_density_of_conduction_states_at_300_K_per_cm3": 4e+20, "conduction_bottom_at": "zone-boundary point k = (0, 0, 0.5)", "distance_to_the_next_conduction_band_eV": 0.0, "hole_mass_mₑ": 18, "hole_masses_by_direction_mₑ": {"along b": 9.2, "along [101]": 18, "at 7° from [10−1]": "over 50"}, "hole_density_of_states_mass_mₑ": 12, "effective_density_of_valence_states_at_300_K_per_cm3": 1.1e+21, "valence_top_at": "zone-boundary point k = (0.5, 0, 0)", "distance_to_the_next_valence_band_eV": 0.0}, "ground_state": {"method": "r²SCAN+rVV10", "program": "dft", "energy_above_hull_meV_per_atom": 315, "magnetic_order": "none"}, "notes_on_the_results": {"notes": ["The valence band comes within 0.02 eV of its top at the zone-boundary point k = (0, 0, 0.5) too.", "Holes, whose edge lies at the zone-boundary point k = (0.5, 0, 0): 9.17 mₑ along b, 18.5 along [101] and 310 at 7° from [10−1], with a harmonic mean of 18.0. Their band comes within 0.02 eV of that edge at the zone-boundary point k = (0, 0, 0.5), where the gap counts as direct. Their density-of-states mass, with all bands and valleys, is 12.5 mₑ. At the edge's own wavevector, the next band lies 0.13 eV lower. Among the states within 0.1 eV of the edge, that vertical distance falls to zero.", "The remaining notes are on the crystal's structure and ground state.", "Its volume ends 7% smaller than in the measured structure from which it began. The calculation leaves out thermal and zero-point expansion."], "on_the_method": {"known_error": "We have no test on crystals of molecules or on bands as narrow as its electrons' and holes', whose masses depend strongly on the functional, and whose real carriers often hop as small polarons."}}, "run_times": {"this_property": ["r²SCAN+rVV10 single point with band energies, 6 runs (64 atoms, 16 k-points): from 10 s (bands at 1 k-point) to 79 s (bands at 208 k-points) on 16 vCPUs, summing to 4.6 min.", "BoltzTraP2, band interpolation and Boltzmann transport (64 atoms, 7 bands, 252 irreducible k-points): 3 s on 4 vCPUs (Intel Xeon).", "Together these used 74 vCPU-minutes."]}}